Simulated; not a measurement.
{"formula": "C8H13ClN2O4Pd", "space_group": "P2_1/m", "property": "band gap", "method": {"name": "HSE06, without phonons or spin–orbit coupling, but for the values that name the coupling", "program": "dft", "known_error": "In our tests on crystals of molecules or rare-gas atoms, HSE06's gap was 2 to 4.6 eV narrower than our G₀W₀'s and 3.8 narrower than one measured band gap, though 0.3 above one edge of absorption."}, "notes": ["If this gap lies between the filled and the empty d levels of Pd, excitations within that shell can absorb light far below it.", "Coordinates of k are in the reciprocal axes of the conventional cell."], "values": {"band_gap_eV": 5.42, "gap_type": "direct", "valence_top_at": "zone-boundary point k = (0.5, 0, 0)", "conduction_bottom_at": "zone-boundary point k = (0.5, 0, 0)", "least_direct_gap_eV": 5.42, "band_gap_with_spin_orbit_eV": 5.38}, "structure": {"cell": {"a": 7.194, "b": 10.388, "c": 8.102, "beta": 96.28}, "sites": [["N", "4f", 0.0824, 0.1088, 0.2176], ["H", "2e", 0.4138, 0.25, 0.4594], ["H", "4f", 0.077, 0.6322, 0.3936], ["H", "4f", 0.1948, 0.646, 0.0534], ["H", "4f", 0.2429, 0.5441, 0.5434], ["H", "4f", 0.3032, 0.5207, 0.949], ["H", "4f", 0.4067, 0.5762, 0.147], ["H", "4f", 0.5005, 0.6647, 0.7053], ["Pd", "2e", 0.9532, 0.25, 0.3397], ["C", "2e", 0.5206, 0.25, 0.3729], ["C", "2e", 0.7095, 0.25, 0.4699], ["C", "4f", 0.1676, 0.0356, 0.1506], ["C", "4f", 0.1858, 0.6356, 0.4977], ["C", "4f", 0.2752, 0.5572, 0.0702], ["O", "2e", 0.073, 0.25, 0.8441], ["O", "2e", 0.3858, 0.25, 0.9715], ["O", "4f", 0.3069, 0.1358, 0.7205], ["Cl", "2e", 0.2682, 0.25, 0.8146]], "relaxed_in": "r²SCAN+rVV10", "starting_structure": "a measured one from the Crystallography Open Database"}, "ground_state": {"method": "r²SCAN+rVV10", "program": "dft", "energy_above_hull_meV_per_atom": 542, "band_gap_eV": 4.14, "magnetic_order": "none"}, "notes_on_the_results": {"notes": ["The gap with spin–orbit coupling is HSE06's, less the 0.04 eV that the coupling takes from the gap in r²SCAN on this structure.", "The remaining notes are on the crystal's structure and ground state.", "Its volume ends 6% smaller than in the measured structure from which it began. The calculation leaves out thermal and zero-point expansion."]}, "run_times": {"this_property": ["HSE06 single point with band energies (58 atoms, 12 k-points, bands at 6 k-points): 27 s on 16 vCPUs (AMD EPYC).", "r²SCAN single point, 2 runs (58 atoms): 7 s (16 k-points) and 16 s (72 k-points) on 16 vCPUs (AMD EPYC).", "r²SCAN single point with band energies, 2 runs (58 atoms, 16 k-points): 15 s (bands at 51 k-points) and 26 s (bands at 69 k-points) on 16 vCPUs.", "r²SCAN+SOC single point with band energies (58 atoms, 16 k-points, with a search for the band edges over many further k-points): 26 s on 16 vCPUs (AMD EPYC).", "Together these used 31 vCPU-minutes.", "Of these, the runs added for a study of the band edges with spin–orbit coupling (methods run: r²SCAN, r²SCAN+SOC) used 24 vCPU-minutes.", "A calculation may also rest on runs that weren't added for it."]}}